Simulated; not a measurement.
{"material": "amorphous Si₉₀N₁₀ at 2.432 g/cm³", "family": "covalent amorphous films", "design": {"base": "Si", "second": "N", "second_percent": 10, "third": null, "third_percent": 0, "fourth": null, "fourth_percent": 0, "packing": 101}, "nominal_atomic_percent": {"N": 10.0, "Si": 90.0}, "method": "One cell of this glass, which learned potentials quenched from the melt and DFT then relaxed. One cell's values scatter about the glass's. Springs hindered gas molecules from forming while it was hot, and where there is Si they also hinder any O from bonding to C or H. The density is an input. So fast a quench leaves far more dangling bonds than a real film has, and the composition may really crystallise or unmix. VASP then calculated the cells in r²SCAN+rVV10 at one k-point, without spin. A learned potential proposes how the ions follow a strain or a field, and directions in which it slides are pinned. That can leave one cell's modulus a fifth too high. The moduli are Voigt's averages, an upper bound. Neighbours are counted within 0.4 Å of the sum of their covalent radii but not across four-membered rings, and their means are over the atoms other than hydrogen. The mean bond length averages each kind of bond's median, and leaves out bonds to hydrogen. The formation energy is from the elements' crystals and molecules, with no correction. The electrons' responses are plain r²SCAN's. The spectrum is of independent electrons on a finer mesh, with the empty bands raised by HSE06's shift. The index is at 633 nm, from ε∞ in a finite field, with that spectrum's dispersion.", "check_against_measurements": {"summary": "Against measurements on deposited films, at their measured densities, this method's mean error, and its root-mean-square error in a change, were: Young's modulus 15% high and 31% (9 cases, and 4 with no value); index 31% high and 76% (10 cases, and 7 with no value); dielectric constant κ 4% low and 23% (13 cases, and 1 with no value). Over amorphous materials of all sorts, they were 1% high and 2% for 50 bond lengths, and 1% high and 13% for 53 coordination numbers. The index did no better than predicting no change. No formation energy or thermal conductivity was compared.", "properties": {"Young's modulus": {"bar": "missed, with an error in a change of 31%, against a bar of 22% and 143% for predicting no change", "least_change_taken_as_resolved": "37%"}, "dielectric constant κ": {"bar": "missed, with an error in a change of 23%, against a bar of 15% and 40% for predicting no change", "least_change_taken_as_resolved": "27%"}, "mean bond length": {"bar": "missed, with an error in a change of 2.7% among films, against a bar of 2% and 22% for predicting no change", "least_change_taken_as_resolved": "4%"}, "mean coordination number": {"bar": "missed, with an error in a change of 13% (15% among films), against a bar of 10% and 69% for predicting no change", "least_change_taken_as_resolved": "17%"}}, "failed": {"refractive index": "an error in a change of 76%, against a bar of 3.5% and 18% for predicting no change"}}, "atoms_in_the_cell": {"N": 10, "Si": 90}, "density_g_per_cm3": 2.432, "youngs_modulus_gpa": 126.9, "mean_coordination": 3.86, "mean_bond_length_angstrom": 2.265, "formation_energy_ev_per_atom": 0.103, "pressure_gpa": -0.017, "bulk_modulus_gpa": 83.905, "shear_modulus_gpa": 50.844, "hse06_gap_between_levels_at_gamma_ev": 0.178, "failures": ["It gave no response to a field. Its gap in r²SCAN is under 0.25 eV, which is too narrow for a finite field."], "structure_from_the_learned_potential": {"cubic_cell_side_angstrom": 12.213, "positions_angstrom": {"N": [[2.466, 3.612, 4.753], [5.961, 8.087, 6.582], [2.205, 1.495, 2.927], [2.219, 0.345, 0.214], [12.063, 3.084, 3.871], [0.912, 7.412, 11.09], [4.211, 10.42, 11.299], [10.382, 3.02, 6.307], [1.768, 9.847, 0.318], [6.06, 9.352, 9.229]], "Si": [[6.968, 3.118, 6.409], [1.785, 3.189, 6.299], [5.924, 9.526, 5.593], [0.652, 3.685, 0.399], [7.215, 5.786, 12.202], [9.034, 5.114, 4.399], [4.238, 2.863, 1.088], [3.909, 4.524, 4.458], [5.165, 0.109, 8.113], [8.617, 11.187, 9.67], [10.576, 7.001, 2.08], [4.943, 3.129, 11.113], [10.127, 5.558, 10.164], [7.182, 6.525, 3.85], [1.46, 4.232, 10.526], [10.743, 11.238, 10.433], [3.742, 6.973, 4.014], [11.876, 4.465, 9.067], [10.322, 7.004, 4.429], [11.743, 2.069, 9.07], [3.885, 0.165, 6.203], [7.401, 8.09, 11.766], [8.301, 10.238, 2.336], [6.724, 11.511, 6.462], [3.901, 6.209, 1.793], [4.355, 9.328, 2.607], [1.437, 0.212, 3.811], [3.636, 10.085, 5.798], [6.139, 5.58, 2.04], [10.835, 10.56, 4.9], [11.957, 12.124, 2.18], [2.57, 11.019, 11.545], [0.545, 7.691, 2.136], [8.632, 5.801, 8.295], [9.025, 4.181, 6.518], [11.847, 3.649, 5.541], [5.634, 0.377, 4.607], [1.754, 1.05, 8.721], [8.48, 0.282, 7.7], [0.614, 1.22, 0.395], [5.572, 6.752, 5.545], [9.174, 4.499, 11.994], [6.826, 1.764, 8.362], [9.338, 8.814, 5.533], [3.965, 7.169, 11.859], [1.982, 10.897, 9.236], [10.466, 1.482, 7.201], [5.095, 9.324, 0.232], [6.961, 11.927, 11.119], [12.098, 5.975, 5.434], [7.761, 9.035, 9.552], [10.896, 4.796, 1.266], [1.432, 7.234, 4.277], [8.893, 1.772, 2.648], [8.913, 2.19, 12.191], [0.156, 6.383, 7.668], [3.204, 4.372, 7.776], [2.394, 6.706, 8.095], [12.002, 10.552, 8.566], [9.063, 8.054, 7.789], [5.265, 4.726, 6.687], [11.282, 8.312, 8.451], [10.974, 1.23, 11.132], [6.189, 5.927, 8.671], [9.165, 8.599, 0.984], [5.315, 10.783, 9.953], [1.585, 3.088, 3.354], [2.184, 6.425, 10.403], [9.833, 11.834, 3.098], [5.497, 3.561, 2.936], [10.839, 9.47, 11.95], [6.973, 1.991, 10.736], [6.955, 2.22, 4.134], [3.11, 2.848, 9.601], [6.573, 11.101, 1.059], [11.819, 11.876, 6.591], [2.495, 4.33, 1.62], [1.815, 8.116, 0.182], [3.124, 9.018, 7.876], [7.515, 8.876, 4.049], [0.31, 10.027, 1.267], [10.481, 3.494, 3.118], [5.421, 5.391, 10.806], [1.665, 0.835, 6.259], [4.883, 11.662, 2.552], [0.492, 9.358, 3.95], [2.544, 10.356, 3.746], [11.443, 7.609, 10.657], [3.211, 0.898, 1.604], [5.329, 8.162, 8.217]]}}, "structure_relaxed_by_dft": {"cubic_cell_side_angstrom": 12.213, "positions_angstrom": {"N": [[2.471, 3.62, 4.746], [6.036, 8.093, 6.618], [2.226, 1.488, 2.928], [2.222, 0.356, 0.227], [12.078, 3.095, 3.859], [0.922, 7.394, 11.095], [4.209, 10.418, 11.287], [10.373, 3.031, 6.29], [1.796, 9.858, 0.295], [6.066, 9.347, 9.25]], "Si": [[6.932, 3.133, 6.409], [1.776, 3.173, 6.293], [6.0, 9.55, 5.649], [0.645, 3.707, 0.373], [7.239, 5.773, 12.211], [9.018, 5.115, 4.399], [4.244, 2.848, 1.07], [3.91, 4.538, 4.444], [5.141, 0.118, 8.135], [8.631, 11.209, 9.703], [10.614, 7.007, 2.097], [4.908, 3.101, 11.099], [10.125, 5.574, 10.154], [7.159, 6.535, 3.844], [1.441, 4.214, 10.492], [10.774, 11.219, 10.448], [3.81, 7.162, 3.951], [11.85, 4.458, 9.045], [10.311, 6.997, 4.439], [11.712, 2.07, 9.055], [3.831, 0.185, 6.236], [7.417, 8.069, 11.765], [8.297, 10.24, 2.299], [6.725, 11.542, 6.485], [3.87, 6.205, 1.762], [4.274, 9.299, 2.594], [1.452, 0.207, 3.82], [3.691, 10.083, 5.839], [6.129, 5.59, 2.026], [10.796, 10.56, 4.906], [11.978, 12.097, 2.181], [2.585, 11.044, 11.538], [0.595, 7.693, 2.131], [8.616, 5.808, 8.289], [8.996, 4.179, 6.514], [11.856, 3.664, 5.538], [5.584, 0.387, 4.63], [1.711, 1.069, 8.755], [8.472, 0.31, 7.731], [0.621, 1.226, 0.419], [5.549, 6.789, 5.555], [9.185, 4.494, 11.981], [6.805, 1.779, 8.371], [9.313, 8.807, 5.521], [3.999, 7.116, 11.793], [1.97, 10.931, 9.24], [10.442, 1.485, 7.19], [5.111, 9.298, 0.239], [6.948, 11.961, 11.107], [12.102, 5.983, 5.412], [7.777, 9.051, 9.568], [10.895, 4.815, 1.265], [1.475, 7.205, 4.253], [8.887, 1.767, 2.685], [8.905, 2.177, 0.007], [0.166, 6.371, 7.649], [3.195, 4.352, 7.771], [2.403, 6.676, 8.109], [11.997, 10.541, 8.563], [9.046, 8.071, 7.783], [5.262, 4.781, 6.698], [11.282, 8.303, 8.43], [11.004, 1.212, 11.143], [6.185, 5.922, 8.678], [9.181, 8.569, 0.987], [5.31, 10.788, 9.947], [1.608, 3.078, 3.338], [2.191, 6.385, 10.412], [9.84, 11.815, 3.08], [5.483, 3.555, 2.906], [10.868, 9.456, 11.964], [6.958, 2.018, 10.739], [6.919, 2.218, 4.137], [3.09, 2.824, 9.593], [6.563, 11.095, 1.028], [11.771, 11.867, 6.597], [2.495, 4.314, 1.592], [1.847, 8.122, 0.157], [3.128, 8.992, 7.887], [7.494, 8.886, 4.017], [0.345, 10.008, 1.276], [10.478, 3.497, 3.115], [5.449, 5.349, 10.81], [1.605, 0.82, 6.24], [4.907, 11.632, 2.579], [0.468, 9.338, 3.987], [2.529, 10.335, 3.824], [11.446, 7.606, 10.649], [3.243, 0.889, 1.615], [5.348, 8.155, 8.231]]}}, "run_times": ["melt and quenches on learned NEPs in LAMMPS, and an anneal on PET-MAD-S 1.6, 6 runs (100 atoms): 3,062 to 4,344 s each on 4 vCPUs (AMD EPYC, Intel Xeon).", "r²SCAN+rVV10 relaxation in VASP, 6 runs (100 atoms): 310 to 674 s each on 16 vCPUs (AMD EPYC, Intel Xeon).", "r²SCAN response to a field in VASP, 3 runs (100 atoms): 1,344 to 2,925 s each on 16 vCPUs (AMD EPYC, Intel Xeon).", "r²SCAN+rVV10 force constants in VASP, 3 runs (100 atoms): 483 to 882 s each on 16 vCPUs (AMD EPYC, Intel Xeon).", "r²SCAN+rVV10 elastic constants in VASP, 6 runs (100 atoms): 831 to 1,602 s each on 16 vCPUs (AMD EPYC).", "HSE06 levels in VASP, 4 runs (100 atoms): 83 to 125 s each on 16 vCPUs (AMD EPYC, Intel Xeon).", "r²SCAN optical spectrum in VASP, 4 runs (100 atoms): 365 to 845 s each on 16 vCPUs (AMD EPYC, Intel Xeon).", "r²SCAN response to a field in VASP, with no result: 114 s on 16 vCPUs (AMD EPYC)."]}